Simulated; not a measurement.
{"formula": "Th(SO4)(OH)2", "space_group": "Pnma", "property": "effective masses", "method": {"name": "r²SCAN without spin–orbit coupling or phonons, as the bare bands' conductivity masses, averaged over each edge's carriers at 300 K", "program": "The DFT code and BoltzTraP2 26.3.1"}, "notes": ["A carrier's mass is the harmonic mean over directions.", "The distance to the next band is the least at one k-point, among the states within 0.1 eV of the edge.", "A density-of-states mass gives the effective density of states at 300 K, and can lie under the conductivity mass where a band isn't parabolic.", "Values are capped at 50 mₑ. A heavier mass is only rough, and the interpolation's noise can make it far too light.", "In reality an actinide's 5f bands are much changed by spin–orbit coupling and by correlation, which are left out, so the figures for any edge that is made of them are only a rough guide.", "Coordinates of k are in the reciprocal axes of the conventional cell.", "The remaining notes are on the crystal's structure and ground state.", "The gap in r²SCAN is typically 20 to 30% too narrow, by our tests."], "caution": "Some of these results are doubtful; see the notes after them.", "structure": {"cell": {"a": 11.752, "b": 6.065, "c": 7.11}, "sites": [["Th", "4c", 0.0633, 0.25, 0.1484], ["H", "8d", 0.1603, -0.0178, 0.8338], ["S", "4c", 0.3609, 0.25, 0.948], ["O", "4c", 0.272, 0.25, 0.0956], ["O", "4c", 0.4735, 0.25, 0.0375], ["O", "8d", 0.0881, 0.5023, 0.8979], ["O", "8d", 0.1539, 0.5516, 0.3297]], "relaxed_in": "r²SCAN", "starting_structure": "a measured one from the Crystallography Open Database"}, "values": {"electron_mass_mₑ": 36, "electron_masses_by_direction_mₑ": {"along b": 28, "along a": 30, "along c": "over 50"}, "electron_density_of_states_mass_mₑ": 27, "effective_density_of_conduction_states_at_300_K_per_cm3": 3.5e+21, "conduction_bottom_at": "near k = (0, 0.33, 0)", "distance_to_the_next_conduction_band_eV": 0.0, "hole_mass_mₑ": 4.0, "hole_masses_by_direction_mₑ": {"along b": 1.7, "along c": 7.5, "along a": 45}, "hole_density_of_states_mass_mₑ": 7.6, "effective_density_of_valence_states_at_300_K_per_cm3": 5.3e+20, "valence_top_at": "zone-boundary point k = (0, 0, 0.5)", "distance_to_the_next_valence_band_eV": 0.0}, "ground_state": {"method": "r²SCAN", "program": "dft", "energy_above_hull_meV_per_atom": 0, "magnetic_order": "none"}, "notes_on_the_results": {"notes": ["Electrons, whose edge lies at a point near k = (0, 0.33, 0): 28.0 mₑ along b, 30.5 along a and 68 along c, with a harmonic mean of 36.0. Their density-of-states mass, with all bands and valleys, is 27.1 mₑ. At the edge's own wavevector, the next band lies 0.05 eV higher. Among the states within 0.1 eV of the edge, that vertical distance falls to zero.", "Two bands meet at the valence top.", "HSE06 puts the conduction bottom at Γ, so the electrons' masses may differ from these."], "on_the_method": {"known_error": "We have no test on bands as narrow as its electrons' and holes', whose masses depend strongly on the functional, and whose real carriers often hop as small polarons."}}, "run_times": {"this_property": ["r²SCAN single point with band energies, 5 runs (40 atoms, 16 k-points): from 14 s (bands at 28 k-points) to 68 s (bands at 320 k-points) on 16 vCPUs (AMD EPYC), summing to 3.4 min.", "r²SCAN single point with band energies (40 atoms, 16 k-points, bands at 2 k-points): 20 s on 4 vCPUs (AMD EPYC).", "BoltzTraP2, band interpolation and Boltzmann transport (40 atoms, 31 bands, 318 irreducible k-points): 8 s on 4 vCPUs (Intel Xeon).", "Together these used 56 vCPU-minutes."]}}